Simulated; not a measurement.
{"formula": "Au3NbTe4", "space_group": "P-43m", "property": "lattice thermal conductivity", "of": {"temperature_K": 600}, "method": {"name": "the phonons' Boltzmann equation with three-phonon, four-phonon and isotope scattering, and wave-like tunnelling between branches, on forces from r²SCAN+rVV10", "program": "The DFT code, phono3py 4.13 and FourPhonon 1.3, with our own scripts for the force constants", "known_error": "In our tests near 300 K, some in PBEsol, crystals that were too anharmonic for this method or had imaginary modes came out at 0.3 to 4 times the measured value."}, "notes": ["The crystal is taken as perfectly ordered, and any mixing of its elements on one kind of site, as in a solid solution, would usually lower the conductivity, and greatly if their masses differ widely.", "Wavevectors q are in the reciprocal axes of the conventional cell.", "The values leave out spin–orbit coupling.", "The remaining notes are on the crystal's structure and ground state.", "Without spin–orbit coupling, a narrow gap in r²SCAN+rVV10 of a compound of Sb, Te, Hg or Tl can be too wide as well as too narrow."], "caution": "Some of these results are doubtful; see the notes after them.", "values": {"conductivity_W_per_m_K": null}, "structure": {"cell": {"a": 6.209}, "sites": [["Au", "3c", 0, 0.5, 0.5], ["Nb", "1b", 0.5, 0.5, 0.5], ["Te", "4e", 0.2462, 0.2462, 0.2462]], "relaxed_in": "r²SCAN+rVV10", "starting_structure": "a calculated one from the Alexandria database"}, "ground_state": {"method": "r²SCAN+rVV10", "program": "dft", "energy_above_hull_meV_per_atom": 1, "magnetic_order": "none"}, "notes_on_the_results": {"notes": ["The conductivity isn't settled, since in displacements as large as thermal motion's at 600 K the cubic forces are 30.5% of the harmonic ones, and we trust force constants of the lattice at rest only up to 30%. Its phonons' widths are on average 6.6% of their frequencies. The fitted force constants give no imaginary phonon.", "The solution itself came to 1.16 W/(m K), as a mean over directions. That and the figures below may be far off, and count as no values. In our tests, crystals that were too anharmonic mostly came out at 0.4 to 0.9 times their measured conductivities, but CuI at 4 times. The force constants were fitted to the forces in 78 randomly displaced supercells, with Born charges found by perturbation theory with r²SCAN.", "The heat capacity is 1.37 MJ/(m³ K). In displacements as large as classical thermal motion's, the cubic forces are 30% of the harmonic ones. The strongest bonds set that figure, which says little of a loosely held atom. Over all the modes, most of which carry little heat, the phonons' widths are on average 6.6% of their frequencies, and would be 4.3% without four-phonon scattering. Four-phonon collisions make 34% of the scattering of those that carry the heat.", "Half of the heat is carried by phonons below 17 cm⁻¹, and nine tenths below 30, in a spectrum that reaches 231 and whose widest gap runs from 168 to 224. Half is carried by free paths of over 73 nm, in modes that hold 0.35% of the heat capacity. Half is carried by phonons that are faster than 1.3 km/s, and half by those that live longer than 47 ps. These medians follow whichever modes still carry the heat, so more scattering can raise them.", "By frequency, 13% of the heat is carried below 10 cm⁻¹, and from there, in steps of 5 cm⁻¹, the shares are 27, 19, 16, 15, 5 and 1%, with 4% above 40. By branch, counted from the lowest at each wavevector, the first 6 carry 34, 31, 31, 1, 1 and 2%, and the other 18 together 2%.", "These are the 8 modes with the largest shares of the heat on this mesh of 1,331 wavevectors, each with its number of equivalent wavevectors, its frequency, speed and lifetime, and their joint share: branch 1 at q = (1/11, 1/11, 0), ×12, 10 cm⁻¹, 1.4 km/s, 180 ps, 7.9%; branch 3 at q = (1/11, 1/11, 0), ×12, 17 cm⁻¹, 2.3 km/s, 56 ps, 6.9%; branch 3 at q = (1/11, 0, 0), ×6, 13 cm⁻¹, 2.6 km/s, 77 ps, 6.7%; branch 2 at q = (1/11, 0, 0), ×6, 7 cm⁻¹, 1.4 km/s, 270 ps, 6.5%; branch 1 at q = (1/11, 0, 0), ×6, 7 cm⁻¹, 1.4 km/s, 270 ps, 6.5%; branch 3 at q = (2/11, 1/11, 0), ×24, 26 cm⁻¹, 2.0 km/s, 29 ps, 4.0%; branch 1 at q = (2/11, 1/11, 0), ×24, 15 cm⁻¹, 1.2 km/s, 74 ps, 3.9%; branch 3 at q = (1/11, 1/11, 1/11), ×8, 21 cm⁻¹, 2.3 km/s, 53 ps, 3.7%. The modes nearest Γ also stand for the longer waves that the mesh misses, so their shares, and those of the lowest frequencies, depend on the mesh. The four-phonon rates are sampled at random, so the lifetime and share of a mode that is scattered mostly that way can be far off.", "It would be 55% higher without four-phonon scattering, the same with one isotope of each element, and 1% lower by relaxation times, which treat every collision as resisting the flow. Tunnelling between modes gives 6% of it, or 0.06 W/(m K), which is left out of the shares of the heat above. Our own correction for the longest sound waves, which phono3py's mesh samples poorly, gives 16% of the conductivity. In grains of 100 nm, whose walls scatter every phonon, it is 0.67 W/(m K), or 58% as much. That includes 0.06 W/(m K) of tunnelling, which was calculated again with the walls' scattering added to the modes' widths. Of the heat in those grains, tunnelling aside, half is carried below 22 cm⁻¹ and nine tenths below 35, and the lowest three branches carry 91%. Tunnelling isn't calculated again for the mean values without four-phonon scattering and with one isotope of each element, but is held at 0.06 W/(m K).", "By the fitted force constants, the lowest optical mode at Γ is 35 cm⁻¹, with 74% of its kinetic energy on Au and 26% on Te; and the lowest mode of the waves that double the cell, at M, is 18 cm⁻¹, with 66% of its kinetic energy on Au and 34% on Te. Under 40 cm⁻¹ the fit can be off by tens of cm⁻¹, and can hide a weak instability. A mode can be low because its atoms are heavy, so these shares needn't show which atom is held most loosely.", "At 600 K its phonons are strongly damped. Heat then also shifts their frequencies, which is left out, and can change the value by a third or more.", "A separate calculation of its harmonic spectrum, by frozen waves, found no imaginary mode at its own wavevectors."]}, "run_times": {"this_property": ["Drawing of randomly displaced supercells: 1 s on 4 vCPUs (AMD EPYC).", "r²SCAN+rVV10 single point, 70 runs: from 7 s (32 atoms, 6 k-points) to 25 s (40 atoms, 18 k-points) on 16 vCPUs (AMD EPYC), summing to 16 min.", "r²SCAN+rVV10 single point, 12 runs (24 atoms): from 17 s to 26 s (both of those: 2×2×2 k-mesh) on 4 vCPUs (AMD EPYC), summing to 4.4 min.", "r²SCAN DFPT permittivity and Born charges with their ground state (8 atoms, 5×5×5 k-mesh, further k-points of its own for the field's response): 20 s on 16 vCPUs (AMD EPYC).", "phono3py and FourPhonon, phonon Boltzmann transport with three-phonon scattering and randomly sampled four-phonon processes, after a fit of force constants to given forces (8 atoms, 1,331 three-phonon q-points): 47 s on 16 vCPUs (Intel Xeon).", "Together these used 4.9 vCPU-hours."]}}